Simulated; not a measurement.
{"formula": "Rb3CeSc2Se6", "space_group": "C2/m", "property": "magnetic ordering temperature, exchange couplings and magnons", "method": {"name": "r²SCAN+rVV10 fit to collinear orders' energies, with a classical Monte Carlo", "program": "The DFT code and UppASD 6.0.2", "known_error": "Our tests had too few crystals with such spins to give its error."}, "notes": ["These values belong to the calculated collinear order, which may well not be the real one, and another order would have others.", "The couplings are from the energies of collinear orders, with the relaxed crystal held. 10 runs were made, in cells of up to 24 atoms. The k-meshes have 30 to 32 points.", "The Curie–Weiss temperature is much rougher than an ordering temperature, and can have the wrong sign where couplings compete.", "With the same couplings, quantum spins S would have mean-field and Curie–Weiss temperatures (S + 1)/S times as large as these classical ones.", "The remaining notes are on the crystal's structure and ground state.", "r²SCAN leaves the 4f electron of trivalent Ce at the Fermi level, which can make an insulator a metal. A partly filled 4f shell has several states in r²SCAN, and a calculation can end in one that is up to 0.1 eV per atom above the lowest.", "Beside the open 4f shell of trivalent Ce, Eu or Yb, the gap in r²SCAN+rVV10 usually opens at the 4f levels, and was 4 to 8 times too narrow in our tests on five oxides.", "r²SCAN+rVV10 can choose the wrong magnetic order, or give one to a crystal that really has none."], "caution": "Some of these results are doubtful; see the notes after them.", "structure": {"cell": {"a": 7.158, "b": 12.396, "c": 8.219, "beta": 106.94}, "sites": [["Rb", "2a", 0, 0, 0], ["Rb", "4g", 0, 0.3387, 0], ["Ce", "2d", 0, 0.5, 0.5], ["Sc", "4h", 0, 0.1672, 0.5], ["Se", "4i", 0.209, 0, 0.6908], ["Se", "8j", 0.2419, 0.3226, 0.693]], "relaxed_in": "r²SCAN+rVV10", "starting_structure": "a calculated one from the Alexandria database"}, "values": {"curie_temperature_K": null}, "ground_state": {"method": "r²SCAN+rVV10", "program": "dft", "energy_above_hull_meV_per_atom": 18, "magnetic_order": "ferromagnetic", "kind_of_order_is_decided_in_this_method": false}, "notes_on_the_results": {"notes": ["Those differ slightly, which adds to the error of any difference between the runs, and can by itself fail a check.", "Because of the f moments of Ce, none of the figures below is given as a value.", "They are fitted to E = −Σ J e·e over pairs of unit vectors, so a positive J favours parallel spins. There are 4 couplings, out to 9.2 Å, which take in those of longer bonds. Of the couplings, 2 are too small to tell from none, and taken as none. The fit misses the energies by 0.00 meV per spin, where those energies span 0.30 meV per spin. The spins are Ce 1.0 μB, by the orders' net moments. Spin–orbit coupling is left out, and the functional describes the f moments of Ce badly, so what follows may be far from the truth.", "The chief couplings in meV, each with the first atom's number of such neighbours: Ce–Ce +0.08 (2 at 7.16 Å), +0.07 (4 at 7.16 Å).", "All of one atom's couplings add up to: Ce +0.45 meV.", "In the model this order is stable against every small turn, so no spiral, canting or other order lies lower.", "In a classical Monte Carlo (UppASD) it orders at 0.83 K, against 1.7 K in mean field. In one direction its order has next to no stiffness, since its layers or chains are hardly coupled or since couplings cancel, and a lone layer or chain of such spins never quite orders. So the Monte Carlo's figure is only an estimate: the temperature at which the order spreads across the finite sample that was simulated, or across one of its layers. Whether and where the real crystal orders would depend on its anisotropy and on quantum fluctuations, which are left out. The Curie–Weiss temperature is +1.7 K for these classical spins.", "Magnons, by UppASD's linear spin-wave theory without anisotropy: their band is 1.3 meV wide, and some spins twist almost freely, at least in one direction, so no stiffness is given for the long waves.", "The remaining notes are on the crystal's structure and ground state.", "The magnetic order is undecided, since the lowest states are too close to rank with confidence. The spins lie 7.2 Å or more apart and hardly couple, so they would be paramagnetic at all but the lowest temperatures."]}, "run_times": {"this_property": ["r²SCAN+rVV10 single point, 6 runs (24 atoms, spin-polarised): from 1.7 min (30 k-points) to 3.2 min (32 k-points) on 16 vCPUs (Intel Xeon), summing to 13 min.", "r²SCAN+rVV10 single point, 4 runs (24 atoms, 32 k-points, spin-polarised): 44 to 89 s each on 16 vCPUs (Intel Xeon), summing to 4.4 min.", "UppASD, classical Heisenberg Monte Carlo temperature scan with the model's ground state and spin waves (1 spin and 3 couplings per cell, supercells of some thousands of spins): 26 s on 16 vCPUs (AMD EPYC).", "Together these used 4.8 vCPU-hours."]}}